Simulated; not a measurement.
{"formula": "Pt5Al", "space_group": "C2/m", "property": "electric field gradients and quadrupole couplings", "method": {"name": "r²SCAN", "program": "dft", "known_error": "These runs use's own PAW data, which differ from the ground state's."}, "notes": ["The gradients are for atoms at rest. Vzz is the tensor's principal value of largest size. A coupling is the size of eQVzz/h, for the isotope's tabulated quadrupole moment Q (Stone, IAEA, INDC(NDS)-0833, 2021). A site's number counts its element's sites in the structure's order.", "Spin–orbit coupling is left out, which can move the gradients at and beside Pt. In our tests it moved some heavy elements' by next to nothing, and Bi's in Bi₂Se₃ by over half."], "caution": "Some of these results are doubtful; see the notes after them.", "structure": {"cell": {"a": 11.873, "b": 2.822, "c": 5.549, "beta": 104.67}, "sites": [["Pt", "2a", 0, 0, 0], ["Pt", "4i", 0.3357, 0, 0.6672], ["Pt", "4i", 0.3438, 0, 0.1821], ["Al", "2c", 0, 0, 0.5]], "relaxed_in": "r²SCAN", "starting_structure": "a calculated one from the Alexandria database"}, "values": {"sites": {"Pt1": {"Vzz_1e21_V_per_m2": 4.46, "asymmetry": 0.2, "Vzz_axis": "at 50° to its shortest bond (to Pt)"}, "Pt2": {"Vzz_1e21_V_per_m2": -5.49, "asymmetry": 0.14, "Vzz_axis": "at 36° to its shortest bond (to Pt)"}, "Pt3": {"Vzz_1e21_V_per_m2": 7.55, "asymmetry": 0.56, "Vzz_axis": "at 33° to its shortest bond (to Al)"}, "Al": {"Vzz_1e21_V_per_m2": -1.5, "asymmetry": 0.14, "isotope": "27Al", "quadrupole_coupling_size_MHz": 5.31, "highest_NQR_line_MHz": 1.59}}}, "ground_state": {"method": "r²SCAN", "program": "dft", "energy_above_hull_meV_per_atom": 42, "magnetic_order": "none"}, "notes_on_the_results": {"notes": ["At Pt1, a coarser mesh of k-points changes the gradient by 14%.", "At Pt2, a coarser mesh of k-points changes the gradient by 8%.", "By Löwdin's projections in the DFT code, Pt1's d orbitals hold 8.95 electrons, and dxy + dx²−y² − (dxz + dyz)/2 − dz² is −0.03, with z along the axis of Vzz; Pt2's d orbitals hold 8.98 electrons, and dxy + dx²−y² − (dxz + dyz)/2 − dz² is +0.04, with z along the axis of Vzz; Pt3's d orbitals hold 9.03 electrons, and dxy + dx²−y² − (dxz + dyz)/2 − dz² is −0.03, with z along the axis of Vzz. These counts move charge from anions to cations, so they compare only between sites with like neighbours, and to about 0.03 electron. A positive imbalance makes Vzz more positive, but uneven p orbitals, which aren't counted, often outweigh it.", "The gradient at Pt1, Pt2 and Pt3 is what is left of large parts that cancel.", "At Al, a coarser mesh of k-points may change the gradient by up to a quarter, or by 0.04 × 10²¹ V/m² where it is small.", "We haven't compared a gradient at Pt1, Pt2 and Pt3 with measurement, so the known error doesn't cover it.", "The remaining notes are on the crystal's structure and ground state.", "Another structure of this formula, one built by analogy with a form of Pd₅Al, in space group Pnma, lies 33 meV per atom below the crystal."]}, "run_times": {"this_property": ["r²SCAN single point with electric field gradients (6 atoms, 4,500 k-points): 32 s on 16 vCPUs (Intel Xeon).", "r²SCAN single point with electric field gradients on a coarser k-mesh as a check (6 atoms, 2,304 k-points): 59 s on 4 vCPUs (Intel Xeon).", "r²SCAN single point (6 atoms, 972 k-points): 24 s on 4 vCPUs (Intel Xeon).", "Together these used 14 vCPU-minutes."]}}